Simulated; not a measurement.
{"what": "The passage of one O atom through monolayer h-BN with a four-atom hole (one N and its three neighbours) whose 6 rim atoms are replaced by O.", "series": ["Non-metal atoms through monolayer h-BN with a four-atom hole (one N and its three neighbours) whose 6 rim atoms are replaced by O (the atom changes)", "O atoms through openings in monolayer h-BN (the opening changes)"], "method": "Plane-wave PAW DFT in VASP 6.6.1, with Gaussian smearing of 0.01 eV, and a correction of the energy for the cell's dipole. Structures, and every value that names no other method, are from r²SCAN+rVV10 on Γ alone, at its own lattice constant. Structures, paths and vibrations are on quicker settings (450 eV, coarser grids and softer datasets), and the values under energies are single points at 500 eV. At each minimum and top the next lower total moment was tried too. So was the next higher, if the free guest and the empty sheet have that much, if moments were opposed, or if the gap for turning a spin was under 1.2 eV. Where a low-lying state had two or more unpaired electrons on separate atoms, one start with those opposed was tried as well. The values of HSE06+D3(BJ), rev-vdW-DF2, RPBE+D3(0) are single points at those structures, from r²SCAN+rVV10's lowest spin state and any of another total within 0.4 eV, and not their own minima or saddles. D3 is added by the library dftd3, with no three-body term. The periodic cell is neutral, with one guest, and the sheet free-standing, with no substrate or field. Spin is collinear, with no spin–orbit coupling. Energies are static, with no zero-point or thermal terms, except where they say so.", "search": "The learned potential PET-MAD-S 1.6 proposed the structures: it dropped the atom on up to ten spots of each face (or of one, where they're alike) and put it at 16 random places in the sheet, all within 3.1 Å of the defect's middle, and relaxed 2 ways through, of which 2 had their minima relaxed in DFT. The minima and tops given here were then relaxed in r²SCAN+rVV10, with every atom free and the cell fixed, by our own optimiser. A hop's images were roughly relaxed across it, each with a spring to its proposed place, and its saddle was then converged with no spring. A saddle's order was tested only in the guest's own vibrations. The atom was also dropped into the widest channel in r²SCAN+rVV10 itself, and straight over the potential's best landing if that lay within the sheet and no other drop had reached it. The potential disfavours an unbonded atom, so DFT also followed the way straight through the widest channel. The path is the lowest over all those hops, which may be joined through copies by symmetry. Hops that looked far lower than the highest weren't climbed. No path was tried on which the atom stays behind in place of one of the sheet's, or carries one away, so a lower route may exist.", "lab_check": "This kind missed its only measured barrier: r²SCAN+rVV10 gives 4.2 eV for H through flat graphene, four times the 1.0 eV that one lab infers for it (Sun et al., arXiv:1912.09220), perhaps of another process. H's binding to graphene is within 3% of a value inferred from its lifetime on graphite, and Si's bond in graphene's vacancy within 4% of its imaged length. Six of seven observed sites or moments are right. The exception is H on h-BN, which is seen on B in a thin film, and here rests unbonded. Nothing is checked for the chalcogenides, or for a barrier at a defect.", "known_errors": "The search can miss a lower path or minimum. Two random cases that were searched again, harder and from another seed, gave the same within 1 meV, which is too few to say how often. The cell's size is still untested for atoms. The other functionals are at the main one's lattice constant, so part of their spread is strain. In graphene and h-BN, RPBE gains about 0.8 eV for each Å by which the sheet's bonds lengthen in all, which can be most of a low barrier, and rev-vdW-DF2 a third of that. ", "definitions": "A minimum counts if the guest has pulled none of the sheet's atoms from its place and lies within 3.9 Å of the defect's axis, or else only where no other was found. A landing is the lowest such one that an atom dropped from that side relaxed into, which can lie within the sheet, or any lower one on the paths at over 0.5 Å from the middle on that side, if the way from there has the same top. A barrier is the path's top over that landing, so it leaves out the energy to get away again afterwards. The binding energy is the free atom's and the empty sheet's, less that of the deepest minimum that counts, which needn't lie on the path. A height is over the sheet's middle plane, as that lies about the atom. ", "empty_sheet": {"cell": "B33O6N29", "lattice_constant_A": 2.498, "faces_are_alike": true, "widest_straight_channel_radius_to_the_nuclei_A": 2.55, "buckling_A": 0.01, "cell_moment_muB": 0, "gap_between_the_cells_levels_at_Γ_eV": {"r²SCAN+rVV10": 5.37, "HSE06+D3(BJ)": 5.85}, "about": "It was relaxed from the lowest form that an earlier search, in our DFT code, had found from starts near the plain cut. One whose atoms have hopped to other sites could be lower.", "largest_move_as_the_opening_relaxed_A": 0.1}, "free_atom_moment_muB": {"r²SCAN+rVV10": 2.0, "HSE06+D3(BJ)": 2.0, "rev-vdW-DF2": 2.0, "RPBE+D3(0)": 2.0}, "outcome": "The top lies outside the sheet, so the barrier is that of getting off the landing, and not the opening's own. The atom passes that with no covalent bond, and its highest image there lies at about -0.18 eV from the free atom, in r²SCAN+rVV10 on the quicker settings. In r²SCAN+rVV10 the cell's moment is 0 μB at the upper landing and 2 at the top, so the barrier assumes that the spin changes freely on the way. The guest is one of the sheet's own elements, so it can fill an empty site, or change places with one of the sheet's atoms. Only its own passage was searched, and such an exchange may be far easier, so no rate is given.", "energies": {"barrier_from_above_eV": {"r²SCAN+rVV10": 1.77, "HSE06+D3(BJ)": 1.7, "rev-vdW-DF2": 2.19, "RPBE+D3(0)": 1.95}, "binding_energy_eV": {"r²SCAN+rVV10": 1.92, "HSE06+D3(BJ)": 1.73, "rev-vdW-DF2": 2.34, "RPBE+D3(0)": 2.01}, "top_over_the_free_atom_eV": {"r²SCAN+rVV10": -0.16, "HSE06+D3(BJ)": -0.03, "rev-vdW-DF2": -0.14, "RPBE+D3(0)": -0.06}, "deepest_minimum_over_half_a_molecule_of_O₂_eV": {"r²SCAN+rVV10": 0.88, "HSE06+D3(BJ)": 0.95, "rev-vdW-DF2": 0.73, "RPBE+D3(0)": 0.87}, "top_over_half_a_molecule_of_O₂_eV": {"r²SCAN+rVV10": 2.65, "HSE06+D3(BJ)": 2.65, "rev-vdW-DF2": 2.92, "RPBE+D3(0)": 2.82}, "deepest_minimum_over_an_adatom_on_the_perfect_sheet_eV": {"r²SCAN+rVV10": -0.38, "HSE06+D3(BJ)": -0.34, "rev-vdW-DF2": -0.4, "RPBE+D3(0)": -0.41}, "top_over_an_adatom_on_the_perfect_sheet_eV": {"r²SCAN+rVV10": 1.39, "HSE06+D3(BJ)": 1.37, "rev-vdW-DF2": 1.79, "RPBE+D3(0)": 1.55}}, "agreement": {"barrier_from_above": "The 4 functionals span 0.49 eV (28% of r²SCAN+rVV10's value), and agree on the sign.", "binding_energy": "The 4 functionals span 0.61 eV (32% of r²SCAN+rVV10's value), and agree on the sign.", "top_over_the_free_atom": "The 4 functionals span 0.13 eV (81% of r²SCAN+rVV10's value), and agree on the sign."}, "the_guest's_vibrations_per_cm": {"about": "Harmonic, and negative where imaginary. The sheet is held still, so the top's lowest, which is taken as the one along the path, can be real. Those under about 100, or 200 for H, are within the noise.", "at_the_landing_from_above": [406, 677, 758], "at_the_top": [-29, 69, 110]}, "what_zero_point_energy_would_add_to_the_barrier_eV": -0.1, "landing_from_above": {"height_A": 1.29, "nearest_neighbours_A": {"B": [1.42], "N": [1.44]}, "moment_in_the_guest's_paw_sphere_muB": 0.0, "guest_bader_charge_e": -0.98, "largest_move_of_a_sheet_atom_A": 0.81, "sheet_bonds_opened": ["B–N from 1.44 to 2.07 Å"], "cell_moment_muB": 0, "gap_between_the_cells_levels_at_Γ_eV": {"r²SCAN+rVV10": 5.31, "HSE06+D3(BJ)": 5.84}}, "top_of_the_path": {"height_A": 1.23, "nearest_neighbours_A": {"O": [2.65, 2.66, 2.83, 2.85], "B": [2.95]}, "moment_in_the_guest's_paw_sphere_muB": 1.54, "guest_bader_charge_e": -0.05, "largest_move_of_a_sheet_atom_A": 0.05, "cell_moment_muB": {"r²SCAN+rVV10": 2.0, "HSE06+D3(BJ)": 2.0, "rev-vdW-DF2": 2.0, "RPBE+D3(0)": 2.0}, "gap_between_the_cells_levels_at_Γ_eV": {"r²SCAN+rVV10": 2.35, "HSE06+D3(BJ)": 3.75}, "energy_of_deforming_the_sheet_alone_eV": 0.0}, "held_in_the_widest_channel": {"about": "In r²SCAN+rVV10 on the quicker settings, with the atom held at the height at which that is narrowest, and all else roughly relaxed on a spring. It needn't be a minimum or a saddle.", "over_the_free_atom_eV": -0.19}, "path": {"about": "From above to below, in r²SCAN+rVV10 on the quicker settings. Energies count from the landing from above, and the images' include the smearing's entropy. Images are only roughly relaxed, on springs, and can lie a few per cent over a saddle. Of two humps in a hop that mirror each other only one was climbed.", "steps": [{"minimum_eV": 0.0, "height_A": 1.29, "nearest_neighbours_A": {"B": [1.42], "N": [1.44]}}, {"hop": "climbed", "top_eV": 1.74, "images_height_A": [1.29, 1.54, 2.44, 2.45, 2.41, 2.22, 2.02, 1.74, 1.23, 0.56, 0.0, -0.56, -1.11, -1.44, -1.79, -2.02, -2.23, -2.35, -2.45, -2.44, -1.54, -1.29], "images_eV": [0.0, 0.36, 1.7, 1.76, 1.77, 1.76, 1.75, 1.74, 1.74, 1.72, 1.71, 1.72, 1.74, 1.74, 1.74, 1.75, 1.75, 1.77, 1.76, 1.71, 0.36, 0.0], "images_cell_moment_muB": [0.0, 0.0, 2.0, 2.0, 2.0, 2.0, 2.0, 2.0, 2.0, 2.0, 2.0, 2.0, 2.0, 2.0, 2.0, 2.0, 2.0, 2.0, 2.0, 2.0, 0.0, 0.0], "its_dips_relaxed": [{"minimum_eV": 1.71, "height_A": 0.02, "nearest_neighbours_A": {"O": [2.56, 2.56, 2.56, 2.56, 2.56, 2.56], "B": [2.92, 2.93, 2.93]}}]}, {"minimum_eV": 0.0, "height_A": -1.29, "nearest_neighbours_A": {"B": [1.42], "N": [1.44]}}], "crosses_this_far_from_the_axis_A": 0.0, "higher_paths_tops_eV": [1.84, 3.49]}, "structures": {"about": "Cartesian positions in Å, from r²SCAN+rVV10, of the guest and then of 24 of the sheet's atoms about its way.", "cell": [[14.99, 0.0, 0.0], [-7.495, 12.982, 0.0], [0.0, 0.0, 14.0]], "empty": ["B -2.44 2.88 0.00", "O -1.20 2.25 0.00", "N -2.49 4.33 0.00", "B 1.27 -3.55 0.00", "O 1.35 -2.17 0.00", "O 2.55 -0.08 0.00", "B 0.00 2.92 0.00", "O 1.20 2.25 0.00", "N 0.00 4.36 0.00", "B 2.53 -1.46 0.00", "N 3.77 -2.18 0.00", "B 3.71 0.67 0.00", "B 2.44 2.88 0.00", "N 3.69 2.13 0.00", "N -4.99 -0.01 0.00", "N -2.50 -4.32 0.00", "N -3.77 -2.18 0.00", "B -3.71 0.67 0.00", "O -2.55 -0.08 0.00", "N -3.69 2.13 0.00", "B -1.27 -3.55 0.00", "N 0.00 -4.26 0.00", "B -2.53 -1.46 0.00", "O -1.35 -2.17 0.00"], "landing_from_above": ["O -2.79 -1.61 1.41", "B -2.44 2.87 -0.10", "O -1.20 2.25 -0.06", "N -2.49 4.32 -0.12", "B 1.27 -3.55 -0.11", "O 1.34 -2.16 -0.06", "O 2.55 -0.08 -0.03", "B 0.00 2.92 -0.06", "O 1.20 2.25 -0.03", "N 0.00 4.35 -0.08", "B 2.53 -1.46 -0.06", "N 3.77 -2.18 -0.09", "B 3.71 0.67 -0.01", "B 2.44 2.88 -0.01", "N 3.69 2.13 0.00", "N -4.97 -0.01 0.23", "N -2.50 -4.30 0.23", "N -3.92 -2.26 0.80", "B -3.71 0.66 -0.06", "O -2.59 -0.09 -0.40", "N -3.69 2.12 -0.09", "B -1.28 -3.54 -0.06", "N -0.01 -4.25 -0.09", "B -2.21 -1.28 0.15", "O -1.37 -2.20 -0.40"], "top_of_the_path": ["O -0.23 -0.12 1.23", "B -2.44 2.88 0.02", "O -1.20 2.25 0.03", "N -2.49 4.33 0.02", "B 1.27 -3.55 0.01", "O 1.35 -2.17 0.02", "O 2.56 -0.08 0.02", "B 0.00 2.92 0.02", "O 1.20 2.26 0.03", "N 0.00 4.36 0.02", "B 2.53 -1.46 0.02", "N 3.77 -2.18 0.01", "B 3.71 0.67 0.01", "B 2.44 2.88 0.02", "N 3.69 2.13 0.02", "N -4.99 -0.01 -0.02", "N -2.50 -4.32 -0.02", "N -3.77 -2.18 -0.04", "B -3.71 0.67 -0.02", "O -2.56 -0.09 -0.05", "N -3.69 2.13 0.00", "B -1.27 -3.55 -0.03", "N 0.00 -4.26 -0.01", "B -2.53 -1.46 -0.05", "O -1.35 -2.17 -0.05"]}, "run_times": ["r²SCAN+rVV10 relaxations of the perfect sheet's unit in VASP, at eight lattice constants (2 atoms): 412 s on 8 vCPUs (AMD EPYC).", "r²SCAN+rVV10 relaxation in VASP, with any trials of other spin states, 11 runs (68 to 69 atoms): 237 to 9,143 s each on 16 vCPUs (AMD EPYC, Intel Xeon).", "a search for resting places and paths, by the learned potential PET-MAD-S 1.6 (69 atoms): 439 s on 8 vCPUs (AMD EPYC).", "r²SCAN+rVV10 relaxation of one image across its path, in VASP, 83 runs (69 atoms): 470 to 7,714 s each on 16 vCPUs (AMD EPYC, Intel Xeon).", "r²SCAN+rVV10 search for a saddle in VASP, with the guest's vibrations and any trials of other spin states there, 4 runs (69 atoms): 1,885 to 20,967 s each on 16 vCPUs (AMD EPYC, Intel Xeon).", "r²SCAN+rVV10 search for the lowest crossing of two spin states, in VASP, 7 runs (69 atoms): 3,794 to 8,387 s each on 16 vCPUs (AMD EPYC, Intel Xeon).", "r²SCAN+rVV10 search for a saddle in VASP, which didn't settle, 2 runs (69 atoms): 1,425 to 6,620 s each on 16 vCPUs (AMD EPYC).", "single points in VASP, with any trials of other spin states, by r²SCAN+rVV10, rev-vdW-DF2, RPBE+D3(0), 3 runs (68 to 69 atoms): 576 to 1,577 s each on 16 vCPUs (AMD EPYC, Intel Xeon).", "single points in VASP, with any trials of other spin states, by r²SCAN+rVV10, HSE06+D3(BJ), 3 runs (68 to 69 atoms): 384 to 1,801 s each on 32 vCPUs (AMD EPYC).", "single points in VASP, with any trials of other spin states, by r²SCAN+rVV10 (68 atoms): 236 s on 16 vCPUs (AMD EPYC).", "the guest's vibrations by finite differences, in r²SCAN+rVV10, in VASP (69 atoms): 427 s on 16 vCPUs (AMD EPYC).", "single points in VASP, with any trials of other spin states, by r²SCAN+rVV10, rev-vdW-DF2, RPBE+D3(0), 2 runs (1 to 2 atoms): 364 to 375 s each on 8 vCPUs (AMD EPYC, Intel Xeon).", "single points in VASP, with any trials of other spin states, by r²SCAN+rVV10, HSE06+D3(BJ), 2 runs (1 to 2 atoms): 312 to 446 s each on 8 vCPUs (AMD EPYC).", "single points in VASP, with any trials of other spin states, by r²SCAN+rVV10 (1 atoms): 135 s on 8 vCPUs (AMD EPYC).", "r²SCAN+rVV10 relaxation in VASP, with any trials of other spin states (2 atoms): 500 s on 8 vCPUs (AMD EPYC)."]}